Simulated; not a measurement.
{"series": "Substitutes for As, and its vacancy, at the Lomer edge dislocation (As core) in GaAs", "what_changes": "the defect", "about": "These values are gathered from the members' own records, and the series may have further members that aren't given here. A pair of members is compared in the methods that have both. The methods disagree on it if two put it in opposite orders, each by more than any stated margin, and it's otherwise too close to tell if one is within that margin. Signs are counted likewise. A percentage is null where the mean size is within the margin. Agreement between methods doesn't show that they're right.", "quantities": [{"quantity": "the binding energy at the best place found, with the Fermi level at mid-gap unless a note says otherwise, in eV (positive for attraction)", "methods_and_checks": ["Plane-wave PAW DFT, on periodic arrays of dislocations 1 to 4 nm apart. r²SCAN relaxed the structures, and the other methods are single points. This kind of calculation missed its small check against measurements. In Si, r²SCAN binds neutral O 44% and neutral B 90% more strongly than measured, and neutral Au 53% more weakly, though measurements average over sites. A weaker check of sites, mostly against images of nitride alloys, passed with 9 of 10: in eight cases in GaN, AlN and diamond (four from one experiment) r²SCAN puts the solute on the observed side of the core, as its size alone would, and in GaN it picks the dislocation that gathers more Al, but not the one that gathers more Mg. Binding energies in other hosts, and the charge levels, are unchecked."], "members": [{"member": "vacancy", "note": "Its charge is −1 at the core and +1 in the perfect crystal. Its Fermi level is 47% of the way up the gap. In r²SCAN the clean cell would itself take up charge at that Fermi level, so the neutral line isn't the true reference there. Its record lists other doubts.", "r²SCAN": 1.66, "HSE06": 1.6, "dielectric-dependent r²SCAN hybrid": 1.69}, {"member": "C", "note": "Its charge is −1 at the core and −1 in the perfect crystal. Its Fermi level is 47% of the way up the gap. In r²SCAN the clean cell would itself take up charge at that Fermi level, so the neutral line isn't the true reference there. Its record lists other doubts.", "r²SCAN": 1.44, "HSE06": 1.47, "dielectric-dependent r²SCAN hybrid": 1.5}, {"member": "N", "note": "Its Fermi level is 47% of the way up the gap. In r²SCAN the clean cell would itself take up charge at that Fermi level, so the neutral line isn't the true reference there. Its record lists other doubts.", "r²SCAN": 1.75, "HSE06": 1.8, "dielectric-dependent r²SCAN hybrid": 1.82}, {"member": "O", "note": "Its charge is +1 at the core and +1 in the perfect crystal. Its Fermi level is 47% of the way up the gap. In r²SCAN the clean cell would itself take up charge at that Fermi level, so the neutral line isn't the true reference there. Its record lists other doubts.", "HSE06": 1.42}, {"member": "Si", "note": "Its charge is −1 at the core and −1 in the perfect crystal. Its Fermi level is 47% of the way up the gap. In r²SCAN the clean cell would itself take up charge at that Fermi level, so the neutral line isn't the true reference there. Its record lists other doubts.", "r²SCAN": 0.79, "HSE06": 0.83, "dielectric-dependent r²SCAN hybrid": 0.83}, {"member": "P", "note": "Its Fermi level is 47% of the way up the gap. In r²SCAN the clean cell would itself take up charge at that Fermi level, so the neutral line isn't the true reference there. Its record lists other doubts.", "r²SCAN": 0.3, "HSE06": 0.3, "dielectric-dependent r²SCAN hybrid": 0.31}, {"member": "S", "note": "Its charge is +1 at the core and +1 in the perfect crystal. Its Fermi level is 47% of the way up the gap. In r²SCAN the clean cell would itself take up charge at that Fermi level, so the neutral line isn't the true reference there. Its record lists other doubts.", "r²SCAN": 0.39, "HSE06": 0.39, "dielectric-dependent r²SCAN hybrid": 0.38}, {"member": "Ga", "note": "Its charge is −2 at the core and −1 in the perfect crystal. Its Fermi level is 47% of the way up the gap. In r²SCAN the clean cell would itself take up charge at that Fermi level, so the neutral line isn't the true reference there. Its record lists other doubts."}, {"member": "Ge", "note": "Its charge is −1 at the core and −1 in the perfect crystal. Its Fermi level is 47% of the way up the gap. In r²SCAN the clean cell would itself take up charge at that Fermi level, so the neutral line isn't the true reference there. Its record lists other doubts."}, {"member": "Se", "note": "Its charge is +1 at the core and +1 in the perfect crystal. Its Fermi level is 47% of the way up the gap. In r²SCAN the clean cell would itself take up charge at that Fermi level, so the neutral line isn't the true reference there. Its record lists other doubts.", "r²SCAN": 0.04, "HSE06": 0.04, "dielectric-dependent r²SCAN hybrid": 0.04}, {"member": "Sb", "note": "Its Fermi level is 47% of the way up the gap. In r²SCAN the clean cell would itself take up charge at that Fermi level, so the neutral line isn't the true reference there. Its record lists other doubts.", "r²SCAN": 0.41, "HSE06": 0.4, "dielectric-dependent r²SCAN hybrid": 0.41}, {"member": "Bi", "note": "Its Fermi level is 47% of the way up the gap. In r²SCAN the clean cell would itself take up charge at that Fermi level, so the neutral line isn't the true reference there. Its record lists other doubts.", "r²SCAN": 0.6, "HSE06": 0.58, "dielectric-dependent r²SCAN hybrid": 0.6}]}]}